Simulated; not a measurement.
{"formula": "Ru2ZnGa2", "space_group": "P4/mbm", "property": "orbital make-up of the electronic states", "method": {"name": "r²SCAN, with Löwdin's projections of the states", "program": "our DFT code", "known_error": "In our tests on 61 crystals, our DFT code and VASP agreed within 0.05 eV on a centre and 1 point on a share nine times in ten, but another choice of orbitals often changes a share by 10 to 60% of itself, and typically moves a centre by 0.1 eV, or by 0.3 for an early metal's d and 0.7 for a metal's p."}, "notes": ["Our DFT code projects the states on free atoms' orbitals, made orthogonal by Löwdin's method, and our own script averages over energy, so counts and shares are approximate.", "A shell's centre is the mean energy of the middle 80% of its filled states, over all its element's atoms, and its marks are the means around their 10% and 90% points. Its count includes its share of the bonds, so a formally empty shell has one too.", "In our tests against measurement (in arXiv:1505.05245 and arXiv:2007.11150), r²SCAN put the d states of Zn and Cd 1.6 to 3.2 eV too high.", "Energies are from the Fermi level, and states are counted down to −12 eV, or −17 for Zn 3d, Ga 4s and Ga 4p. A shell may have gaps between its marks, so its centre is a mean and needn't be a level. Weight in a distant band can pull a mark far out, and the centre too.", "Densities of states are of both spins, and are converged to about 5%, except beside narrow peaks and in dips. Those at the Fermi level are averaged over about 0.1 eV, so beside a steep edge they take in its tail.", "The rest of the states lies in shells that aren't named, such as most elements' outer s, or in no orbital, as between the atoms. Most metals' empty p shells aren't projected on, so their neighbours' counts and shares take in part of that weight."], "caution": "The crystal's structure or ground state is in some doubt; see the notes after the results.", "structure": {"cell": {"a": 6.688, "c": 3.25}, "sites": [["Ru", "4g", 0.1514, 0.6514, 0], ["Zn", "2a", 0, 0, 0], ["Ga", "4h", 0.3523, 0.8523, 0.5]], "relaxed_in": "r²SCAN", "starting_structure": "a calculated one from the Alexandria database"}, "values": {"filled_shells": {"Ru 4d": {"electrons_per_atom": 7.6, "centre_eV": -2.2, "lower_mark_eV": -4.9, "upper_mark_eV": -0.6}, "Zn 3d": {"electrons_per_atom": 9.9, "centre_eV": -7.08, "lower_mark_eV": -7.4, "upper_mark_eV": -6.5}, "Ga 4s": {"electrons_per_atom": 1.1, "centre_eV": -7.03, "lower_mark_eV": -9.2, "upper_mark_eV": -3.8}, "Ga 4p": {"electrons_per_atom": 2.1, "centre_eV": -3.73, "lower_mark_eV": -7.5, "upper_mark_eV": -1.2}}, "states_at_the_fermi_level_per_eV_per_atom": 0.11, "mean_states_per_eV_per_atom_in_ranges_from_the_fermi_level": {"−1.5 to 0 eV": 0.79, "−0.3 to 0 eV": 0.42, "0 to 0.3 eV": 0.083, "0 to 1.5 eV": 0.41}, "shares_at_the_fermi_level_percent": {"Ru 4d": 85, "Ga 4p": 11, "Zn 3d": 1, "Ga 4s": 1, "the rest": 3}, "states_at_the_fermi_level_per_eV_per_atom_of_its_element": {"Ru 4d": 0.24, "Zn 3d": 0.007, "Ga 4s": 0.002, "Ga 4p": 0.03}}, "ground_state": {"method": "r²SCAN", "program": "our DFT code", "energy_above_hull_meV_per_atom": 46, "magnetic_order": "none"}, "notes_on_the_results": {"notes": ["Within 1.5 eV of the Fermi level the density of states, per eV and atom and averaged over about 0.1 eV, is highest (1.21) at −1.25 eV. Within 1.5 eV of the Fermi level it is lowest (0.079) at +0.10 eV.", "The remaining notes are on the crystal's structure and ground state.", "The ground state's bands, in r²SCAN, touch or overlap only slightly, and that functional can close a real gap."]}, "run_times": {"this_property": ["Our DFT code, r²SCAN single point with density of states (10 atoms, 396 k-points, 2,000-point k-mesh for the density of states): 18 s on 16 vCPUs (AMD EPYC)."]}}